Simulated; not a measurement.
{"formula": "La2Rh2AsPO2", "space_group": "P4mm", "property": "plasma frequency and Fermi velocity", "method": {"name": "r²SCAN", "program": "The DFT code and BoltzTraP2 26.3.1", "known_error": "In our tests on 28 metals, its plasma frequencies missed the measured ones by 13% in the median and were mostly too high, most of all in the magnets Fe and FeSn, at 1.7 and 2.6 times the measured."}, "notes": ["BoltzTraP2 interpolated the bands from 360 irreducible k-points. The sums over the Fermi surface are at 300 K, without spin–orbit coupling. The plasma frequency is Drude's, unscreened. All electrons are taken to have one mean free path λ, which isn't calculated. Correlations that make electrons heavier are left out.", "These are the figures of the magnetic order that is given, and can change much with that order."], "caution": "The crystal's structure or ground state is in some doubt; see the notes after the results.", "values": {"plasma_frequency_eV": 3.19, "rms_fermi_velocity_1e5_m_per_s": 4.45, "resistivity_times_mean_free_path_1e-16_ohm_m2": 22.5, "lowest_plasma_frequency_eV": 0.26, "highest_plasma_frequency_eV": 3.91, "resistivity_times_mean_free_path_along_best_axis_1e-16_ohm_m2": 15.0, "resistivity_times_mean_free_path_along_worst_axis_1e-16_ohm_m2": null, "spin_polarisation_of_current_percent": 17}, "structure": {"cell": {"a": 4.08, "c": 8.586}, "sites": [["La", "1a", 0, 0, 0], ["La", "1b", 0.5, 0.5, 0.284], ["Rh", "2c", 0.5, 0, 0.6535], ["As", "1a", 0, 0, 0.4927], ["P", "1b", 0.5, 0.5, 0.785], ["O", "2c", 0.5, 0, 0.1424]], "relaxed_in": "r²SCAN", "starting_structure": "a calculated one from the Open Quantum Materials Database"}, "ground_state": {"method": "r²SCAN", "program": "dft", "energy_above_hull_meV_per_atom": 0, "magnetic_order": "ferromagnetic", "kind_of_order_is_decided_in_this_method": false}, "notes_on_the_results": {"notes": ["The plasma frequency is 3.91 eV in the ab plane and 0.26 along c, with a root mean square of 3.19.", "The resistivity times λ is 15.0 × 10⁻¹⁶ Ω m² in the ab plane and 2900 along c, with a harmonic mean of 22.5. A product of over 999 isn't given as a value, since it is only rough, and the k-mesh's noise can make it far too low.", "The mean plasma frequency is 2.45 eV for the majority spin and 2.05 eV for the minority spin, which add in squares. In these sums the two spins have 0.24 and 0.12 states per eV and atom, with root-mean-square velocities of 4.17 and 4.98 × 10⁵ m/s. With one relaxation time, the current's spin polarisation is 17%, in favour of the majority spin.", "The remaining notes are on the crystal's structure and ground state.", "The magnetic order is undecided, since the lowest states are too close to rank with confidence. DFT often gives a metal weak moments that the real one lacks, so this one's may not be real."]}, "run_times": {"this_property": ["r²SCAN single point with band energies, 5 runs (8 atoms, 576 k-points, spin-polarised): from 22 s (bands at 65 k-points) to 57 s (bands at 320 k-points) on 16 vCPUs (AMD EPYC), summing to 3.0 min.", "BoltzTraP2, band interpolation and Boltzmann transport, 3 runs (8 atoms, 8 bands): from 4 s (65 irreducible k-points) to 6 s (360 irreducible k-points) on 4 vCPUs (AMD EPYC), summing to 14 s.", "Together these used 50 vCPU-minutes."]}}